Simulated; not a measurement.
{"formula": "Pt2Ga2Bi", "space_group": "I4/mmm", "property": "relaxed structure and formation energy", "method": {"name": "r²SCAN", "program": "dft", "known_error": "On compounds other than oxides and halides in our tests, it missed measured formation enthalpies by 0.06 eV per atom and volumes by 1.6% on average. Its competing phases and elements may have used any of our builds. Put on one zero, their energies agreed within 0.13 meV per atom in nine of ten, but about one magnetic run in fifty ended in another state."}, "notes": ["A learned potential took the relaxation's first steps, and DFT finished it. No distortion of lower symmetry was looked for, except any that an order of spins or orbitals brings, so the crystal may be unstable against one.", "The values with spin–orbit coupling rest on a further run, with no atom moved. All the others leave it out. In our tests on four compounds of Pb, formation energies lay 0.12 eV per atom below measured enthalpies on average without the coupling, and 0.03 below with it.", "The hull is built from a list of measured and predicted phases of these elements, in the same method. Most of those were relaxed by a learned potential and then loosely by DFT, which in a few left the potential's cell as it was.", "In our tests the cohesive energies of 22 transition metals missed by 0.4 eV per atom on average, and a compound carries its elements' errors in proportion.", "Without spin–orbit coupling, which lowers free atoms of Tl, Pb, Bi and Po, the cohesive energy is too high.", "The states at the Fermi level are averaged over about 0.1 eV.", "The formation energy is relative to fcc Pt, α-Ga and rhombohedral Bi.", "Our list of phases has no other structure of this formula, so none was compared."], "values": {"formation_energy_eV_per_atom": -0.453, "energy_above_hull_meV_per_atom": 114, "cohesive_energy_eV_per_atom": 4.32, "band_gap_eV": 0.0, "states_at_fermi_level_per_eV_per_atom": 0.41, "unenhanced_sommerfeld_coefficient_mJ_per_K2_per_mol_of_atoms": 0.97, "density_g_per_cm3": 13.16, "volume_Å3_per_atom": 18.64, "magnetic_order": "none", "formation_energy_with_spin_orbit_eV_per_atom": -0.399, "band_gap_with_spin_orbit_eV": 0.0, "states_at_fermi_level_with_spin_orbit_per_eV_per_atom": 0.4, "dimensions_of_bonding": 3, "is_polar": false, "nearest_neighbours_Å": {"Pt–Ga": 2.54, "Pt–Bi": 3.11}, "neighbours": {"Pt": "4 Ga at 2.54 Å, 1 Pt at 2.89 Å and 4 Bi at 3.11 Å", "Ga": "4 Pt at 2.54 Å and 4 Ga at 2.76 Å", "Bi": "8 Pt at 3.11 Å [distorted cube]"}, "shortest_distances_of_other_pairs_Å": {"Ga–Bi": 3.63, "Bi–Bi": 3.9}, "lowest_mixture_of_other_formulas": [{"formula": "PtGa", "space_group": "P6_3/mmc", "share_of_atoms": 0.8, "formation_energy_eV_per_atom": -0.708, "structure_is_from": "Alexandria"}, {"formula": "Bi", "share_of_atoms": 0.2}], "energy_above_that_mixture_meV_per_atom": 114}, "structure": {"cell": {"a": 3.896, "c": 12.275}, "sites": [["Pt", "4e", 0, 0, 0.3824], ["Ga", "4d", 0, 0.5, 0.25], ["Bi", "2a", 0, 0, 0]], "relaxed_in": "r²SCAN", "before_relaxation": {"source": "a calculated one from the Alexandria database", "space_group": "I4/mmm", "cell": {"a": 3.928, "c": 12.374}, "sites": [["Pt", "4e", 0, 0, 0.3835], ["Ga", "4d", 0, 0.5, 0.25], ["Bi", "2a", 0, 0, 0]]}}, "notes_on_the_results": {"notes": ["No lower state came from starting with parallel or opposed spins."]}, "run_times": {"relaxation_and_ground_state": ["The learned potential PET-MAD, first guess at the structure, which DFT may not use (5 atoms): 12 s on 4 vCPUs (AMD EPYC).", "r²SCAN single point, 10 runs: from 6 s (5 atoms, 392 k-points, light settings) to 23 s (10 atoms, 200 k-points, spin-polarised, light settings) on 4 vCPUs (Intel Xeon), summing to 2.0 min.", "r²SCAN single point (10 atoms, 288 k-points, spin-polarised, light settings): 6 s on 16 vCPUs (AMD EPYC).", "r²SCAN relaxation, 2 runs (5 atoms): 14 s (400 k-points, 5 steps) and 38 s (972 k-points, 4 steps) on 4 vCPUs (Intel Xeon).", "r²SCAN single point with band energies (5 atoms, 512 k-points, bands at 210 k-points): 25 s on 4 vCPUs (Intel Xeon).", "r²SCAN single point with density of states (5 atoms, 243 k-points, 1,944-point k-mesh for the density of states): 13 s on 4 vCPUs (Intel Xeon).", "r²SCAN+SOC single point with density of states (5 atoms, 243 k-points, 1,944-point k-mesh for the density of states): 14 s on 16 vCPUs (AMD EPYC).", "Together these used 20 vCPU-minutes."]}}